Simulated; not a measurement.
{"formula": "Ca8In3", "space_group": "P-1", "property": "surface energy and work function", "of": {"face": "(0 1 0)", "terminations": ["In, with 2 Ca at 0.34 Å beneath it as cut", "Ca, with Ca2In at 0.80 Å beneath it as cut"]}, "method": {"name": "r²SCAN on a slab", "program": "our DFT code", "known_error": "In our r²SCAN tests on four faces of Fe and Ni, work functions were 0.25 to 1.0 eV too low, and Fe's mean surface energy matched measurement; other magnets' are untested."}, "notes": ["The slab was started in the crystal's magnetic order, and no other was tried at the face.", "The surface stress is rough: in our test on one face of a metal, it went from 0.8 to 1.9 N/m with the mesh and the thickness.", "The cut breaks 18.6 Ca–Ca (3.46 to 4.27 Å) and 10.9 Ca–In (3.25 to 3.65 Å) bonds per nm², for the two new faces together.", "The slab's two sides differ, so its energy and stress are their means, and any pair of numbers is in the order of the terminations.", "The slab is bare and stoichiometric. A learned potential (PET-OMat) chose its cut and starting positions, from which r²SCAN relaxed it, with its middle held. A reconstruction may have been missed, and no other thickness was tried."], "caution": "The crystal's structure or ground state is in some doubt; see the notes after the results.", "structure": {"cell": {"a": 9.583, "b": 9.661, "c": 9.727, "alpha": 69.79, "beta": 79.03, "gamma": 60.31}, "sites": [["Ca", "2i", 0.0208, 0.0994, 0.6479], ["Ca", "2i", 0.0454, 0.6219, 0.1103], ["Ca", "2i", 0.1215, 0.652, 0.7004], ["Ca", "2i", 0.2964, 0.0018, 0.1115], ["Ca", "2i", 0.3309, 0.2023, 0.3504], ["Ca", "2i", 0.3329, 0.2083, 0.7039], ["Ca", "2i", 0.3477, 0.731, 0.893], ["Ca", "2i", 0.4004, 0.5615, 0.3287], ["In", "1a", 0, 0, 0], ["In", "1g", 0, 0.5, 0.5], ["In", "2i", 0.3365, 0.34, 0.9736], ["In", "2i", 0.336, 0.8376, 0.5]], "relaxed_in": "r²SCAN", "starting_structure": "a calculated one from the Materials Project", "slab": {"atoms": 44, "thickness_A": 16.0, "surface_cell": {"a": 9.58, "b": 9.73, "gamma": 101.0}}}, "values": {"mean_surface_energy_J_per_m2": 0.68, "work_function_eV": [3.1, 2.74], "mean_tensile_surface_stress_averaged_over_directions_N_per_m": 0.3, "outer_atoms_move_out_from_slab_middle_A": [{"In": -0.23}, {"Ca": -0.1}]}, "ground_state": {"method": "r²SCAN", "program": "our DFT code", "energy_above_hull_meV_per_atom": 0, "magnetic_order": "ferromagnetic", "kind_of_order_is_decided_in_this_method": false}, "notes_on_the_results": {"notes": ["Another cut of this face gives 0.7 J/m², as the mean of its two sides.", "Another cut of this face gives 0.73 J/m².", "The remaining notes are on the crystal's structure and ground state.", "An estimate puts this formula's other structure higher. It rests on a stored DFT result in VASP's r²SCAN, shifted by a fit to the scale of our DFT code's r²SCAN. Only the shift depends on a structure that a learned potential relaxed.", "The magnetic order is undecided, since a rougher run with opposed spins, which are slight within the atomic spheres, ended near or below parallel spins and wasn't followed up. DFT often gives a metal weak moments that the real one lacks, so this one's may not be real."]}, "run_times": {"this_property": ["The learned potential PET-OMat, first guess at the structure, which DFT may not use (22 atoms): 7 s on 4 vCPUs (Intel Xeon).", "The learned potential PET-OMat, screening and relaxations of candidate slabs, 3 runs (at most 96 atoms): from 77 s (1 face) to 8.2 min (13 faces) on 16 vCPUs (AMD EPYC), summing to 12 min.", "Our DFT code, r²SCAN relaxation in a fixed cell, 6 runs (spin-polarised, cell with vacuum): from 5.4 min (44 atoms, 16 k-points, 5 steps) to 18 min (88 atoms, 8 k-points, 6 steps) on 16 vCPUs (AMD EPYC), summing to 64 min.", "Our DFT code, r²SCAN relaxation in a fixed cell (88 atoms, 8 k-points, spin-polarised, cell with vacuum, 7 steps): 23 min on 32 vCPUs (AMD EPYC).", "Our DFT code, r²SCAN single point, 11 runs (spin-polarised): from 5.5 min (44 atoms, 36 k-points, cell with vacuum) to 19 min (88 atoms, 18 k-points, cell with vacuum) on 16 vCPUs (AMD EPYC), summing to 1.7 h.", "Our DFT code, r²SCAN single point (88 atoms, 18 k-points, spin-polarised, cell with vacuum): 24 min on 32 vCPUs (AMD EPYC).", "Together these used 73 vCPU-hours.", "These runs were for 7 cuts of its faces together."]}}